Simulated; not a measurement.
{"formula": "Na2Ti3Cl8", "space_group": "C2/m", "property": "infrared spectrum", "method": {"name": "r²SCAN+U (U = 1.4 eV on Ti), from the harmonic vibrations at Γ and the Born charges, with those charges from Berry phases, and with the electronic permittivity in HSE06", "program": "dft", "known_error": "In our tests of r²SCAN on 200 measured infrared and Raman lines of 41 crystals, half of the frequencies were within 1.6% and nine in ten within 7%, soft ones worst, but no intensity was compared with a measurement; none of those tests was on a magnet."}, "notes": ["In our tests HSE06's electronic permittivity was 5% below the measured one in MnO, and 7 to 25% below PBEsol+U's in four oxides.", "By symmetry, the optical modes are 9Ag + 6Bg, seen in Raman spectra alone; and 9Au + 12Bu, seen in infrared spectra alone.", "Only a few kinds of bond are examined in naming a mode's motion, so it may also stretch others.", "The lines are at their harmonic, transverse frequencies. Stability away from Γ wasn't calculated. Intensities are areas, averaged over directions and for a mole of the formula as it's written. A relative one has the largest as 100, and is null where symmetry forbids the line. Brackets give the direction of the field that is absorbed. Only the main shares of the kinetic energy are given.", "The remaining notes are on the crystal's structure and ground state.", "In our tests on five chlorides and bromides, the gap in r²SCAN with a U was up to 1.5 eV too narrow.", "r²SCAN+U can choose the wrong magnetic order, or give one to a crystal that really has none.", "With a U, an order of the d orbitals can distort a crystal far more than it really does."], "caution": "Some of these results are doubtful; see the notes after them.", "values": {"infrared_active_lines": 21, "strongest_line_cm-1": 256, "its_intensity_km_per_mol": 389, "total_intensity_km_per_mol": 1668, "highest_polar_longitudinal_frequency_cm-1": 309, "lines": [{"frequency_cm-1": 88, "symmetry": "Au (∥ b)", "relative_intensity": 0, "raman_active": false, "kinetic_energy": "Cl 55%, Ti 44%"}, {"frequency_cm-1": 91, "symmetry": "Au (∥ b)", "relative_intensity": 1, "raman_active": false, "kinetic_energy": "Cl 57%, Ti 25%, Na 18%"}, {"frequency_cm-1": 94, "symmetry": "Bu (⊥ b)", "relative_intensity": 1, "raman_active": false, "kinetic_energy": "Cl 60%, Ti 23%, Na 17%"}, {"frequency_cm-1": 104, "symmetry": "Bg", "relative_intensity": null, "raman_active": true, "kinetic_energy": "Cl 98%"}, {"frequency_cm-1": 105, "symmetry": "Ag", "relative_intensity": null, "raman_active": true, "kinetic_energy": "Cl 97%"}, {"frequency_cm-1": 107, "symmetry": "Au (∥ b)", "relative_intensity": 3, "raman_active": false, "kinetic_energy": "Cl 46%, Ti 32%, Na 22%"}, {"frequency_cm-1": 110, "symmetry": "Bu (⊥ b)", "relative_intensity": 4, "raman_active": false, "kinetic_energy": "Cl 43%, Ti 28%, Na 28%"}, {"frequency_cm-1": 119, "symmetry": "Bu (⊥ b)", "relative_intensity": 2, "raman_active": false, "kinetic_energy": "Cl 66%, Ti 22%"}, {"frequency_cm-1": 120, "symmetry": "Ag", "relative_intensity": null, "raman_active": true, "kinetic_energy": "Na 73%, Cl 27%"}, {"frequency_cm-1": 139, "symmetry": "Au (∥ b)", "relative_intensity": 0, "raman_active": false, "kinetic_energy": "Cl 60%, Ti 39%"}, {"frequency_cm-1": 141, "symmetry": "Bu (⊥ b)", "relative_intensity": 1, "raman_active": false, "kinetic_energy": "Cl 61%, Ti 39%"}, {"frequency_cm-1": 143, "symmetry": "Ag", "relative_intensity": null, "raman_active": true, "kinetic_energy": "Na 95%"}, {"frequency_cm-1": 143, "symmetry": "Bg", "relative_intensity": null, "raman_active": true, "kinetic_energy": "Na 95%"}, {"frequency_cm-1": 154, "symmetry": "Bu (⊥ b)", "relative_intensity": 47, "raman_active": false, "kinetic_energy": "Na 47%, Cl 46%"}, {"frequency_cm-1": 155, "symmetry": "Au (∥ b)", "relative_intensity": 21, "raman_active": false, "kinetic_energy": "Na 49%, Cl 35%, Ti 16%"}, {"frequency_cm-1": 158, "symmetry": "Bu (⊥ b)", "relative_intensity": 27, "raman_active": false, "kinetic_energy": "Na 45%, Cl 37%, Ti 18%"}, {"frequency_cm-1": 159, "symmetry": "Bg", "relative_intensity": null, "raman_active": true, "kinetic_energy": "Cl 100%", "motion": "stretches Ti–Cl"}, {"frequency_cm-1": 166, "symmetry": "Ag", "relative_intensity": null, "raman_active": true, "kinetic_energy": "Cl 100%", "motion": "stretches Ti–Cl"}, {"frequency_cm-1": 167, "symmetry": "Bg", "relative_intensity": null, "raman_active": true, "kinetic_energy": "Cl 100%", "motion": "stretches Ti–Cl"}, {"frequency_cm-1": 176, "symmetry": "Ag", "relative_intensity": null, "raman_active": true, "kinetic_energy": "Cl 83%, Na 17%"}, {"frequency_cm-1": 192, "symmetry": "Ag", "relative_intensity": null, "raman_active": true, "kinetic_energy": "Cl 93%"}, {"frequency_cm-1": 196, "symmetry": "Bu (⊥ b)", "relative_intensity": 12, "raman_active": false, "kinetic_energy": "Cl 52%, Na 30%, Ti 18%"}, {"frequency_cm-1": 196, "symmetry": "Ag", "relative_intensity": null, "raman_active": true, "kinetic_energy": "Cl 100%"}, {"frequency_cm-1": 198, "symmetry": "Bg", "relative_intensity": null, "raman_active": true, "kinetic_energy": "Cl 100%"}, {"frequency_cm-1": 227, "symmetry": "Bg", "relative_intensity": null, "raman_active": true, "kinetic_energy": "Cl 98%"}, {"frequency_cm-1": 227, "symmetry": "Ag", "relative_intensity": null, "raman_active": true, "kinetic_energy": "Cl 98%"}, {"frequency_cm-1": 236, "symmetry": "Au (∥ b)", "relative_intensity": 7, "raman_active": false, "kinetic_energy": "Cl 59%, Ti 41%", "motion": "stretches Ti–Cl"}, {"frequency_cm-1": 236, "symmetry": "Bu (⊥ b)", "relative_intensity": 5, "raman_active": false, "kinetic_energy": "Cl 60%, Ti 40%", "motion": "stretches Ti–Cl"}, {"frequency_cm-1": 238, "symmetry": "Au (∥ b)", "relative_intensity": 2, "raman_active": false, "kinetic_energy": "Ti 55%, Cl 45%", "motion": "stretches Ti–Cl"}, {"frequency_cm-1": 242, "symmetry": "Ag", "relative_intensity": null, "raman_active": true, "kinetic_energy": "Cl 97%"}, {"frequency_cm-1": 256, "symmetry": "Au (∥ b)", "relative_intensity": 100, "raman_active": false, "kinetic_energy": "Ti 58%, Cl 42%", "motion": "stretches Ti–Cl"}, {"frequency_cm-1": 260, "symmetry": "Bu (⊥ b)", "relative_intensity": 88, "raman_active": false, "kinetic_energy": "Ti 58%, Cl 42%", "motion": "stretches Ti–Cl"}, {"frequency_cm-1": 266, "symmetry": "Bu (⊥ b)", "relative_intensity": 29, "raman_active": false, "kinetic_energy": "Ti 59%, Cl 40%", "motion": "stretches Ti–Cl"}, {"frequency_cm-1": 268, "symmetry": "Au (∥ b)", "relative_intensity": 23, "raman_active": false, "kinetic_energy": "Ti 58%, Cl 41%", "motion": "stretches Ti–Cl"}, {"frequency_cm-1": 268, "symmetry": "Bu (⊥ b)", "relative_intensity": 17, "raman_active": false, "kinetic_energy": "Ti 63%, Cl 36%", "motion": "stretches Ti–Cl"}, {"frequency_cm-1": 278, "symmetry": "Bu (⊥ b)", "relative_intensity": 38, "raman_active": false, "kinetic_energy": "Ti 62%, Cl 37%", "motion": "stretches Ti–Cl"}]}, "structure": {"cell": {"a": 12.965, "b": 7.516, "c": 7.844, "beta": 123.5}, "sites": [["Na", "4i", 0.3413, 0, 0.5264], ["Ti", "2a", 0, 0, 0], ["Ti", "4e", 0.25, 0.25, 0], ["Cl", "4i", 0.0959, 0, 0.786], ["Cl", "4i", 0.3994, 0, 0.2213], ["Cl", "8j", 0.1605, 0.2384, 0.2216]], "relaxed_in": "r²SCAN+U (U = 1.4 eV on Ti)", "starting_structure": "a measured one from the Crystallography Open Database"}, "ground_state": {"method": "r²SCAN+U", "program": "dft", "energy_above_hull_meV_per_atom": 3, "magnetic_order": "ferrimagnetic", "kind_of_order_is_decided_in_this_method": false}, "notes_on_the_results": {"notes": ["The second strongest line, at 260 cm⁻¹, is 88% as strong as the strongest, so a small error could make them change places.", "The Born charges, as means over directions and each element's atoms, are 1.18 for Na, 1.82 for Ti and −0.98 for Cl. A line's dipole needn't follow from the mean Born charges, since their principal values run from 1.31 to 2.32 for Ti and from −1.24 to −0.65 for Cl.", "The remaining notes are on the crystal's structure and ground state.", "The crystal's structure is within 0.1 Å of space group R-3m.", "The crystal's relaxation began in space group R-3m with 13 atoms in the primitive cell, and didn't keep that symmetry.", "The magnetic order is undecided, since the lowest states are too close to rank with confidence."]}, "run_times": {"this_property": ["r²SCAN+U finite-difference Γ-point phonons with their ground state (13 atoms, 48 k-points, spin-polarised): 6.1 min on 16 vCPUs (AMD EPYC).", "r²SCAN+U single point with Berry-phase polarisation, 8 runs (13 atoms, 4×4×4 k-mesh, spin-polarised): 29 to 59 s each on 4 vCPUs (AMD EPYC), summing to 5.1 min.", "r²SCAN+U single point with Berry-phase polarisation, 16 runs (13 atoms, 4×4×4 k-mesh, spin-polarised): 20 to 29 s each on 16 vCPUs (AMD EPYC), summing to 6.8 min.", "HSE06 single point (13 atoms, 16 k-points, spin-polarised): 2.4 min on 16 vCPUs (AMD EPYC).", "HSE06 DFPT permittivity and Born charges with their ground state (13 atoms, 16 k-points, further k-points of its own for the field's response, spin-polarised): 4.3 min on 32 vCPUs (AMD EPYC).", "Together these used 6.7 vCPU-hours."]}}